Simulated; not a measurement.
{"formula": "Na2InPuTe4", "space_group": "P2/m", "property": "magnetic ground state among collinear orders", "method": {"name": "r²SCAN+rVV10", "program": "dft", "known_error": "On compounds of Ce, Yb and the actinides in our tests, it told rightly whether a magnet has a net moment or is an antiferromagnet in 29 of 41, and gave moments to 30 of 43 that have no magnetic order."}, "notes": ["The moments are spins alone, and a site's is that within a sphere whose radius is about 0.4 of its atom's shortest bond.", "A label such as Te1 counts that element's sites, in the structure's order.", "The values with spin–orbit coupling rest on a further run, with no atom moved and the spins started along c. All the others leave it out. A small change in an actinide's spin doesn't show that the coupling matters little.", "A partly filled 5f shell has several states in r²SCAN, and a calculation can end in one that is up to 0.1 eV per atom above the lowest, with another gap and another ranking of the magnetic orders. In our tests, r²SCAN's volumes for metals with moments on plutonium ran from 6% too small to 10% too large.", "The moments on plutonium are the spins alone, without the orbital moment, which opposes the spin and is usually as large or larger. The real moments on plutonium, and their order, may be quite different, and in many such metals they vanish. With five 5f electrons plutonium's real moment is about 1 μB at most, and with six it is zero, so a larger spin here doesn't mean a larger real moment.", "DFT can miss strong correlation in the 5f bands of plutonium, so the real states at the Fermi level may be quite different.", "r²SCAN+rVV10 can give a metal moments that are too large, or that the real one lacks, and can choose the wrong order."], "caution": "Some of these results are doubtful; see the notes after them.", "values": {"magnetic_order": "antiferromagnetic", "kind_of_order_is_decided_in_this_method": false, "net_moment_μB_per_formula_unit": 0.0, "site_moments_μB": {"Pu": [4.93, -4.93], "Te1": [0.03, -0.03], "Te2": [0.07, -0.07]}, "with_spin_orbit": {"sizes_of_spin_moments_μB": {"Pu": 4.72}}, "without_it_on_the_same_k_points": {"sizes_of_spin_moments_μB": {"Pu": 4.92}}, "list_of_orders": [{"order": "the ground state's order (spins opposed in none of the Pu–Pu pairs at 4.38 Å, none at 7.68 Å and all at 7.86 Å)", "energy_meV_per_magnetic_atom": -3.0}, {"order": "spins opposed in none of the Pu–Pu pairs at 4.38 Å, all at 7.68 Å and none at 7.86 Å", "energy_meV_per_magnetic_atom": -0.4}, {"order": "parallel spins", "energy_meV_per_magnetic_atom": 0}, {"order": "spins opposed in none of the Pu–Pu pairs at 4.38 Å, all at 7.68 Å and all at 7.86 Å", "energy_meV_per_magnetic_atom": 1.4}, {"order": "spins opposed in all of the Pu–Pu pairs at 4.38 Å, none at 7.68 Å and all at 7.86 Å", "energy_meV_per_magnetic_atom": 16.4}]}, "structure": {"cell": {"a": 7.677, "b": 4.375, "c": 7.864, "beta": 109.05}, "sites": [["Na", "1a", 0, 0, 0], ["Na", "1e", 0.5, 0.5, 0], ["In", "1f", 0, 0.5, 0.5], ["Pu", "1g", 0.5, 0, 0.5], ["Te", "2m", 0.2302, 0, 0.727], ["Te", "2n", 0.2499, 0.5, 0.2598]], "relaxed_in": "r²SCAN+rVV10", "starting_structure": "a calculated one from the Alexandria database"}, "ground_state": {"method": "r²SCAN+rVV10", "program": "dft", "energy_above_hull_meV_per_atom": 43}, "notes_on_the_results": {"notes": ["By their coarse meshes of k-points, the list's energies can be several meV off.", "The magnetic order is undecided, since the lowest states are too close to rank with confidence. One of them has a net moment of 4.9 μB per formula unit, and the values are for another. Spins are parallel out to 7.68 Å, and opposed in all of the Pu–Pu pairs at 7.86 Å and in none at 8.75 Å. The spins form alternating (001) layers, 7.4 Å apart.", "This is the lowest state found from nine collinear starts. The list's distances and energies, per Pu, are from rougher runs with fewer k-points, on the structure relaxed from parallel spins. With the full k-points, and relaxed only where that promised a gain, this state lies 0.9 meV per Pu below parallel spins. Relaxing this order promised next to no gain, so its structure is the one to which the parallel start relaxed. The list leaves out further states, from +15.4 up.", "Spin–orbit coupling takes the ground state's density of states at the Fermi level from 0.12 to 0.18 per eV per atom."]}}